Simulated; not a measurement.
{"step": "Mo(OH)Cl4* + H* → MoCl4* + H2O*", "face": "Mo(110)", "about": "Part of a network of reactions for the thermal atomic layer deposition of Mo on itself. The slab was cut from the crystal at rev-vdW-DF2's lattice (a = 3.149 Å), and is 6.7 Å thick, with its lowest 50% of atoms held. In rev-vdW-DF2's tests of this slab with Cl, CO and an adatom, a finer k-mesh than the energies' moved an energy of adsorption by up to 0.03 eV (1.5%), a wider cell (where the site was the same) by 0.02 eV (0.8%), and more held layers by 0.02 eV (0.9%), where the percentages are of those energies' mean size. ", "method": "Plane-wave PAW DFT in our DFT code. rev-vdW-DF2 made the structures and vibrations, from starts that learned potentials proposed, and r²SCAN+rVV10, optB88-vdW and RPBE are single points on those structures. optB88-vdW is close kin to rev-vdW-DF2, so their agreement shows little, and RPBE has no dispersion, so it binds large fragments too weakly. A star marks what is adsorbed. Each fragment is alone in its cell on a clean face, where a film that grows is crowded and rough. Energies are electronic, with no zero-point energy unless they say so. The slab is Mo64, with its lowest 32 atoms held, in a cell of 1.12 nm² by 25 Å, with a dipole correction. Its k-mesh is 2×2 shifted for structures and 3×3 for energies, which are extrapolated from a Gaussian smearing of 0.2 eV. Each energy had a search for lower electronic states. rev-vdW-DF2's also tested for a magnet, and the other methods have spin only where it found one. Wavenumbers are with the slab held still, so by the reduced mass the stretch of a bond to one of its atoms is too low, by up to about half where that atom is much the lighter. Reactants and products are each at their lowest found, and apart, from runs that aren't among those timed here. For a metal complex that any cycle doses, a whole silane, H2, O2, O3 and N2O, that is only among the forms in which it lands from the gas. Atoms count as bonded within 1.22 times the sum of their covalent radii plus 0.1 Å, and hollows of different stacking aren't told apart.", "search": "The learned potential PET-MAD began 36 scans and 80 guesses with the bonds half made, and refined the lowest. Another learned potential climbed from 32 copies of the lowest tops. DFT tried 1 of the lowest paths, and a lower one may exist. Moves between sites and conformers are taken to be faster than the step. One calculator jumped between all these structures, which is the likely cause of any warning on its trajectory's energy.", "known_errors": ["Against 15 barriers of small molecules on Ru, Rh, Ir and NiAl, derived from measurements (three are those of functionals that match molecular beams, one of them RPBE), the mean absolute error was 0.41 eV (46% of the mean size) in rev-vdW-DF2, 0.50 (55%) in r²SCAN+rVV10, 0.35 (39%) in optB88-vdW and 0.16 (18%) in RPBE. On average rev-vdW-DF2 put the 7 from the gas 0.56 eV (77%) too low, the 5 splittings on the surface 0.29 eV (31%) too low and the 3 recombinations 0.28 eV (22%) too high. In rev-vdW-DF2, 29 differences between them of over 0.2 eV (0.87 on average) were 58% off, and 86% had the right sign. So rev-vdW-DF2 missed our pass mark (0.2 eV and 25%, with differences under 50% off and 85% right in sign). RPBE met it. Trends between faces are barely tested. No measured case had a halogen, a precursor or a large ligand, or was on Mo or a silicide.", "In all 26 whole reactions that were checked against tabulated enthalpies (of metal halides, carbonyls and RuO₄), all four methods put the way from the gaseous precursor to the film too far uphill, by a mean 1.6 to 1.9 eV a molecule (47% to 57% of the mean size). Their spread doesn't show this error, and how it's shared among the steps is unknown.", "A random 162 steps were searched again on PET-MAD alone, about three times as hard and from another seed. In rev-vdW-DF2 its top was over 0.1 eV lower (about 14% of a typical barrier) in 24, and that much higher in 11. Only 10 of the lower ones were converged saddles that lead to the products, and those were at most 0.5 eV lower.", "As a test of the program alone, VASP made r²SCAN+rVV10 single points on the same structures for 1099 steps of smaller fragments without spin. Its barriers differed from our DFT code's by a mean 0.004 eV (0.6% of their mean size), and by at most 0.03."], "outcome": "On the lowest proposed path DFT couldn't converge this step's saddle, so the barrier is only an estimate, which may be too high or too low. The top is no stationary point: DFT relaxed it with its reacting coordinates held where PET-MAD's path was highest, and with springs on any other bond within the adsorbate that was about to part. ", "reaction_energy_eV": {"rev-vdW-DF2": 0.41, "r²SCAN+rVV10": 0.47, "optB88-vdW": 0.41, "RPBE": 0.24, "range": "0.23 eV, 60% of their mean size (0.06 eV without RPBE)", "signs": "agree"}, "in_rev-vdW-DF2": {"apart": {"Mo(OH)Cl4*": "Mo to 3 Mo; Cl to 3 Mo; Cl to 2 Mo (×2); O to 2 Mo", "H*": "H to 3 Mo", "MoCl4*": "Mo to 4 Mo; Cl to 1 Mo (×2); Cl to 3 Mo (×2)", "H2O*": "O to 1 Mo"}, "at_the_top": {"bonds_to_the_slab_Å": {"Mo1–Mo(s)": [2.45, 2.5, 3.14], "Cl2–Mo(s)": [2.56, 2.61], "Cl3–Mo(s)": [2.48], "Cl4–Mo(s)": [2.52, 2.69, 2.77], "O6–Mo(s)": [2.16, 2.28, 2.38], "H8–Mo(s)": [2.01, 2.04, 2.04]}, "own_bonds_Å": {"Mo1–Cl2": 2.63, "Mo1–Cl3": 2.41, "Mo1–Cl4": 2.62, "Mo1–Cl5": 2.36, "O6–H7": 0.99}, "bader_charge_e": -2.18, "bader_charges_e": {"Mo1": 0.88, "Cl2": -0.58, "Cl3": -0.57, "Cl4": -0.6, "Cl5": -0.59, "O6": -1.18, "H7": 0.59, "H8": -0.14}, "work_function_eV": {"clean": 4.84, "with_it": 4.83}, "d_band_centre_of_the_bonded_atoms_when_clean_eV": -0.21, "largest_move_of_a_slab_atom_Å": 0.11, "wavenumbers_cm-1": "481i 95i 48 56 69 93 111 118 128 148 166 196 198 232 239 274 301 326 495 532 589 695 911 3360", "structure_Å": "Mo1 0.00 0.00 2.11; Cl2 -2.62 0.14 2.26; Cl3 -0.36 -2.34 2.58; Cl4 2.55 -0.61 2.10; Cl5 0.30 1.94 3.42; O6 2.02 3.61 1.53; H7 1.94 3.28 2.46; H8 0.98 4.43 1.17; Mo(s) 1.39 0.27 0.04; Mo(s) -0.37 -2.37 0.09; Mo(s) -1.31 0.29 0.06; Mo(s) -4.05 0.31 0.08; Mo(s) 2.45 -2.34 0.03; Mo(s) 4.21 0.24 0.05; Mo(s) 0.47 2.85 0.04; Mo(s) 3.33 2.78 0.02; Mo(s) 2.34 5.44 0.05; Mo(s) -0.40 5.43 0.04"}}, "run_times": ["a search for a fragment's poses with the learned potential PET-MAD (71 atoms): 272 s on 16 vCPUs (AMD EPYC).", "a search for a step's saddles with the learned potential PET-MAD (72 atoms): 1,724 s on 16 vCPUs (AMD EPYC).", "rev-vdW-DF2 search for a saddle and its ends in our DFT code, with the learned potential PET-MAD choosing the steps (72 atoms): 1,353 s on 16 vCPUs (AMD EPYC).", "rev-vdW-DF2 relaxation of a slab in our DFT code (64 atoms): 29 s on 16 vCPUs (AMD EPYC).", "rev-vdW-DF2 single point on a slab in our DFT code, with a search for lower electronic states, 3 runs (64 to 72 atoms): 20 to 324 s each on 16 vCPUs (AMD EPYC).", "r²SCAN+rVV10 single point on a slab in our DFT code, with a search for lower electronic states, 2 runs (64 to 72 atoms): 131 to 166 s each on 16 vCPUs (AMD EPYC).", "optB88-vdW single point on a slab in our DFT code, with a search for lower electronic states, 2 runs (64 to 72 atoms): 41 to 45 s each on 16 vCPUs (AMD EPYC).", "RPBE single point on a slab in our DFT code, with a search for lower electronic states, 2 runs (64 to 72 atoms): 34 to 45 s each on 16 vCPUs (AMD EPYC).", "searches for saddles and their ends with a learned potential, and not DFT (72 atoms): 23 s on one shared H100.", "rev-vdW-DF2 force constants of an adsorbate by finite differences in our DFT code, 2 runs (72 atoms): 287 to 316 s each on 16 vCPUs (AMD EPYC)."]}